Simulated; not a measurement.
{"formula": "Li4Br3Cl", "space_group": "Pmn2_1", "property": "band gap", "method": {"name": "HSE06, without phonons or spin–orbit coupling, but for the values that name the coupling", "program": "dft"}, "notes": ["The change that spin–orbit coupling makes to the gap is from HSE06 made self-consistent with it."], "values": {"band_gap_eV": 6.35, "gap_type": "direct", "valence_top_at": "Γ", "conduction_bottom_at": "Γ", "least_direct_gap_eV": 6.35, "band_gap_with_spin_orbit_eV": 6.2, "least_direct_gap_with_spin_orbit_eV": 6.2}, "structure": {"cell": {"a": 8.177, "b": 7.087, "c": 6.575}, "sites": [["Li", "2a", 0, 0.1496, 0], ["Li", "2a", 0, 0.829, 0.4755], ["Li", "4b", 0.2404, 0.6728, 0.0009], ["Br", "2a", 0, 0.1611, 0.6142], ["Br", "4b", 0.2492, 0.3318, 0.1149], ["Cl", "2a", 0, 0.8311, 0.1144]], "relaxed_in": "r²SCAN", "starting_structure": "a calculated one from the Alexandria database"}, "ground_state": {"method": "r²SCAN", "program": "dft", "energy_above_hull_meV_per_atom": 2, "band_gap_eV": 5.81, "magnetic_order": "none"}, "notes_on_the_results": {"on_the_method": {"known_error": "In our tests on 19 halides to which it gave over 6 eV, HSE06 was 2 eV narrower than the measured gap on average."}}, "run_times": {"this_property": ["HSE06 single point with band energies, 2 runs (16 atoms): 12 s (3×3×3 k-mesh, bands at 7 k-points) and 13 s (12 k-points, bands at 6 k-points) on 16 vCPUs.", "r²SCAN+SOC single point with band energies (16 atoms, 3×3×3 k-mesh, with a search for the band edges over many further k-points): 6 s on 16 vCPUs (AMD EPYC).", "HSE06+SOC single point (16 atoms, 12 k-points): 24 s on 16 vCPUs (AMD EPYC).", "Together these used 15 vCPU-minutes."]}}